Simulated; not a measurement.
{"formula": "K2ZnF4", "space_group": "I4/mmm", "property": "Bader charges", "method": {"name": "r²SCAN, with Bader's analysis of the density", "program": "our DFT code", "known_error": "In our tests on over 100 crystals, our DFT code's and VASP's mean charges of an element differed by 0.01 e in the median, and by about 0.3 e at most, in perchlorates, where our DFT code's match a calculation with all the electrons."}, "notes": ["A Bader charge is not an oxidation state: in a salt it's usually smaller, and in an alloy it also counts how the atoms share the space.", "Our own script averages the atoms' charges, and gives any maximum of the density on a bond between two like atoms of a non-metal or metalloid to those atoms.", "The remaining notes are on the crystal's structure and ground state.", "The gap of a halide in r²SCAN is typically 25 to 35% too narrow, by our tests."], "values": {"mean_charges_e": {"K": 0.89, "Zn": 1.5, "F": -0.82}, "mean_basin_volumes_Å3": {"K": 19.0, "Zn": 8.2, "F": 15.0}}, "structure": {"cell": {"a": 4.047, "c": 13.049}, "sites": [["K", "4e", 0, 0, 0.3549], ["Zn", "2a", 0, 0, 0], ["F", "4c", 0, 0.5, 0], ["F", "4e", 0, 0, 0.1548]], "relaxed_in": "r²SCAN", "starting_structure": "a measured one from the Crystallography Open Database"}, "ground_state": {"method": "r²SCAN", "program": "our DFT code", "energy_above_hull_meV_per_atom": 0, "magnetic_order": "none"}, "run_times": {"this_property": ["Our DFT code, r²SCAN single point with Bader charges (7 atoms, 400 k-points): 4 s on 4 vCPUs (AMD EPYC)."]}}